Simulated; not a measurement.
{"formula": "Cu2MnIn", "space_group": "Fm-3m", "property": "relaxed structure and ground state", "method": {"name": "optB86b-vdW", "program": "VASP 6.6.1", "in_general": "The crystal is relaxed with density functional theory in VASP, a plane-wave PAW code, using optB86b-vdW, a nonlocal van der Waals functional, with spin. DFT starts from a learned potential's guess (PET-MAD or PET-OMat) where that lies near the starting structure, and from the starting structure too where the guess goes far. A few collinear magnetic orders are tried wherever a moment survives, and the relaxation keeps the starting symmetry unless such an order lowers it. All this is at 0 K, for perfectly ordered crystals, without zero-point energy, spin–orbit coupling or a Hubbard U. VASP gives the energies, forces and stresses, and our own optimiser moves the atoms and the cell, with the stress corrected for the finite cutoff.", "caveats": ["This functional's exchange is a GGA's, which makes a magnetic insulator's gap far too narrow, or closes it. In our test rev-vdW-DF2 gave NiCl₂ 1.0 eV, where HSE06 gave 4.2."]}, "notes": ["This functional's exchange is a GGA's, which makes a magnetic insulator's gap far too narrow, or closes it. In our test rev-vdW-DF2 gave NiCl₂ 1.0 eV, where HSE06 gave 4.2."], "structure": {"cell": {"a": 6.147}, "sites": [["Cu", "8c", 0.25, 0.25, 0.25], ["Mn", "4a", 0, 0, 0], ["In", "4b", 0.5, 0.5, 0.5]], "relaxed_in": "optB86b-vdW", "starting_structure": "a measured one from the Crystallography Open Database", "before_relaxation": {"space_group": "Fm-3m", "cell": {"a": 6.187}, "sites": [["Cu", "8c", 0.25, 0.25, 0.25], ["Mn", "4a", 0, 0, 0], ["In", "4b", 0.5, 0.5, 0.5]]}}, "values": {"volume_Å3_per_atom": 14.52, "density_g_per_cm3": 8.49, "formation_energy_eV_per_atom": 0.081, "band_gap_eV": 0.0, "magnetic_order": "ferromagnetic", "net_spin_moment_μB_per_formula_unit": 3.67, "largest_atomic_spin_moment_μB": 3.57}, "measured": ["Measured at an unlisted temperature: a = 6.187 Å (Physica Status Solidi, Sectio A: Applied Research 3, 959, 1970; COD 1524976). The relaxed volume is 1.9% smaller."], "notes_on_the_results": {"notes": ["Relaxed Cu₂MnIn: space group Fm-3m, 4 atoms in the primitive cell, 14.52 Å³ per atom, 8.49 g/cm³", "Neighbours: Cu has 4 Mn at 2.66 Å, 4 In at 2.66 Å and 6 Cu at 3.07 Å. Mn has 8 Cu at 2.66 Å and 6 In at 3.07 Å. In has 8 Cu at 2.66 Å and 6 Mn at 3.07 Å.", "Formation energy: 0.081 eV per atom, from fcc Cu (space group Fm-3m), antiferromagnetic γ-Mn (space group I4/mmm, not its usual form) and tetragonal In (space group I4/mmm).", "Magnetism: ferromagnetic, with a net moment of 3.67 μB per formula unit (μ₀M = 0.737 T). The moments within atomic spheres, whose radii are about 0.4 of each atom's shortest bond and so grow with it, are Mn 3.57, In −0.04 μB.", "This is the lowest state found from five collinear starts. On the structure relaxed from parallel spins, rougher runs with fewer k-points give the states these energies in meV per Mn, by the share of Mn–Mn pairs that are opposed: parallel, 0; 1/4 at 4.35 Å and half at 6.15 Å, +28; 2/3 at 4.35 Å and none at 6.15 Å, +93; half at 4.35 Å and all at 6.15 Å, +157. With each relaxed and with the full k-points, the best other state of short period lies 67 meV per Mn higher. An order that turns over less often, as with two layers up and two down, or unevenly, as with one spin in four, lies closer to parallel spins, at +32 meV per Mn with the full k-points, but isn't counted as the best other state. The list leaves out further states, from +161 up.", "Band gap (optB86b-vdW): none, so it is a metal. The density of states at the Fermi level, averaged over about 0.1 eV, is 0.35 per eV per atom. Its spin polarisation is 10%, in favour of the minority spin."]}, "run_times": {"this_calculation": ["VASP, optB86b-vdW single point, 6 runs (spin-polarised): from 23 s (4 atoms, 5×5×5 k-mesh, light settings) to 2.9 min (8 atoms, 392 k-points) on 16 vCPUs, summing to 7.1 min.", "VASP, optB86b-vdW single point, 3 runs (16 atoms, spin-polarised): from 2.8 min (128 k-points, light settings) to 6.7 min (256 k-points) on 32 vCPUs, summing to 12 min.", "The learned potential PET-OMat, finite-difference Hessian to precondition DFT's relaxation, 4 runs: from 5 s (4 atoms) to 7 s (8 atoms) on 4 vCPUs (AMD EPYC), summing to 23 s.", "VASP, optB86b-vdW relaxation, 4 runs (spin-polarised): from 74 s (4 atoms, 7×7×7 k-mesh, 3 steps) to 16 min (8 atoms, 245 k-points, 10 steps) on 16 vCPUs (AMD EPYC), summing to 26 min.", "VASP, optB86b-vdW single point with band energies (4 atoms, 12×12×12 k-mesh, bands at 72 k-points, spin-polarised): 87 s on 16 vCPUs (Intel Xeon).", "Together these used 16 vCPU-hours."]}}